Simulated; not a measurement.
{"formula": "Mg5NiPt6", "space_group": "Immm", "property": "magnetic moments under pressure", "method": {"name": "r²SCAN, from cells of slightly less and more volume with the shape and atoms relaxed, at 0 K", "program": "dft", "known_error": "In our tests of r²SCAN on three strongly magnetic metals, the net moment's fall with pressure was within 12% of the measured one in two of them, but three times too small in YFe₂, and in 29 crystals whose d ln m/d ln V was 1 or more, another meta-GGA found no magnetic order in half, and typically differed by a factor of two in the rest."}, "notes": ["The values leave out spin–orbit coupling.", "The remaining notes are on the crystal's structure and ground state.", "A non-collinear magnetic order, of which none was calculated, may be lower.", "r²SCAN can give a metal moments that are too large, or that the real one lacks, and can choose the wrong order."], "caution": "The crystal's structure or ground state is in some doubt; see the notes after the results.", "structure": {"cell": {"a": 4.114, "b": 7.095, "c": 12.343}, "sites": [["Mg", "2a", 0, 0, 0], ["Mg", "4i", 0, 0, 0.3376], ["Mg", "4j", 0.5, 0, 0.1658], ["Ni", "2d", 0.5, 0, 0.5], ["Pt", "4h", 0, 0.2443, 0.5], ["Pt", "8l", 0, 0.2534, 0.1647]], "relaxed_in": "r²SCAN", "starting_structure": "a calculated one from the Alexandria database"}, "values": {"log_moment_slope_with_log_volume": 1.42, "hydrostatic_bulk_modulus_GPa": 148}, "ground_state": {"method": "r²SCAN", "program": "dft", "energy_above_hull_meV_per_atom": 22, "magnetic_order": "antiferromagnetic", "kind_of_order_is_decided_in_this_method": false}, "notes_on_the_results": {"notes": ["With 2% less and more volume (steps of 0.02 in ln V), and the shape and atoms relaxed, in the same magnetic order, the pressure changes by +3.10 and −2.82 GPa, which is a bulk modulus of 148 GPa. Each 1% of volume changes a by 0.30%, b by 0.39% and c by 0.31%.", "The integral of the spin density's size, which is 0.11 μB per atom, changes by −2.93% when squeezed and by +2.77% when stretched, so d ln m/d ln V is 1.42.", "The remaining notes are on the crystal's structure and ground state.", "The magnetic order is undecided, since the lowest states are too close to rank with confidence."]}, "run_times": {"this_property": ["r²SCAN relaxation in a fixed cell, 9 runs (24 atoms, 288 k-points, spin-polarised): from 2.4 min (1 step) to 5.9 min (2 steps) on 16 vCPUs (Intel Xeon), summing to 33 min."]}}